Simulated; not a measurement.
{"film": "amorphous In–Zn oxide (In:Zn = 1:2)", "defect": "one added H", "method": "Plane-wave PAW DFT in VASP 6.6.1, with the potentials In_d, Ga_d_GW, Zn, O and H, at 450 eV, in a periodic amorphous cell of about 72 metal atoms, made self-consistent at the one k-point (¼, ¼, ¼). Each run begins with a rough one in PBEsol, which in a charged cell gives a BRMIX warning, as it starts from neutral atoms. Every run is a single point at a structure that r²SCAN relaxed in our DFT code, in a cell that a learned potential had quenched. A defect's structure is a minimum from a search about one site. It needn't be the lowest there, nor its charge the stable one. The cell has one defect for about 100 O, and a uniform background cancels any charge. Its O are matched to the perfect film's by the least movement, which also names any vacant site, and a distance from the defect is from the nearest of that site and its H. r²SCAN and LAK are meta-GGAs, and HSE06 is a screened hybrid. A shift is a core electron's binding energy, as XPS sees it, less its element's mean in the perfect cell. An initial-state shift has no hole, and is that of the depth of r²SCAN's 1s level, for the metals too. A shift with the hole comes from the cost in total energy of taking an electron from one atom's O 1s, In 3d, Ga 2p or Zn 2p shell and out of the cell, while the valence electrons relax, without spin, and the atoms and the other core electrons are held. That cost less the 1s level's depth is set against its mean over eight O, or two atoms of that metal, drawn at random from the perfect cell, and the difference is added to the initial-state shift. A defect's cell is aligned with the perfect one on the levels of the half of the atoms that lie furthest from the defect. The atoms described are any hydroxyl's O, the nearest metal to any H on metal and, where electrons are trapped, the nearby metal or pair of metals whose spheres gain most s electrons in r²SCAN. Beside an H, those must also match the metals that hold the electrons in our DFT code. If that leaves no O or no metal, the most changed one is added, which is that within 4 Å whose 1s level the defect moves most, up or down. In, Ga and Zn count as bonded to O within 2.65, 2.35 and 2.5 Å, and to H within 2.45, 2.2 and 2.25, and H to O within 1.3.", "film's_making": "The film is modelled by 7 cubic, periodic and stoichiometric cells of 156 atoms, with no surface and no hydrogen of their own. A learned potential cooled each from a melt, at 10 K/ps from 1,900 to 700 K, at no pressure. 1 more of this film's cells was dropped for beginning to crystallise. r²SCAN relaxed the cells to zero pressure, though a cube keeps a shear stress of about 1 GPa, and aged them: it put a vacancy (neutral, and +2) or a proton at each O, or a hydride beside each metal atom, relaxed, undid that and relaxed again, and kept any form that was over 0.04 eV lower with no O–O or metal–metal bond. A wider search can still find lower ones. A sputtered or ALD film isn't made so, and its structure may differ.", "known_errors": "An initial-state shift can have the wrong sign beside a defect: in our first 450 or so defects, r²SCAN's hole added 0.4 to 1.0 eV at a hydroxyl, and took 0.3 to 1.0 eV from a metal with trapped electrons, 0.2 ± 0.1 from a hydride's metal and 0.1 ± 0.2 from an O beside a vacancy. Beside a charged defect that was alone, with no free carriers, the shifts would be roughly 0.2 eV higher for each positive charge and lower for each negative one, which can be 100% of them, and that isn't added. The few drawn atoms leave the zero of the shifts with a hole unsure by about 0.04 eV, or 8% of a shift of 0.5 eV. In five defects' cells, a cutoff of 600 eV or four k-points moved r²SCAN's shifts by at most 0.01 eV, or 2% of their mean size. Between gases, such shifts were within about 5% of those of PySCF with all electrons, though each metal had only two or three gases. No larger cell was tried, and no second code has repeated a film.", "lab_check": "Against hydroxyls' measured O 1s shifts in eight crystalline hydroxides and oxyhydroxides, r²SCAN's were 14% (0.16 eV) off on average, mostly too small, which passes our bar of 25%. LAK's and HSE06's were 12% off. In amorphous InGaZnO₄, ZnGa₂O₄ and ZnAl₂O₄, seven separations of O 1s from a metal's line, less the same in that metal's own oxide, were 92% (0.23 eV) off in r²SCAN, which misses that bar, though the sources themselves scatter by 0.1 to 0.3 eV. The shifts of metal–metal bonds in GaSe and InSe had the right sign and were 33% too small, but are too few for a test. No shift at a vacancy or a hydride was checked.", "series": "XPS shifts: added H atoms in amorphous In–Zn oxide (In:Zn = 1:2)", "cell": {"name": "cell 2, site 94", "atoms_with_no_defect": "In24 Zn48 O84", "side_Å": 12.53, "film's_density_g/cm³": 6.17}, "charge": "−1", "hydrogen_is": "H on metal", "atoms_within_4_Å_of_the_defect_or_described_below,_by_their_numbers_in_this_cell,_xyz_in_Å": "H 156: 0.00 0.00 0.00; Zn 34: -0.99 -0.76 -1.05; Zn 39: 0.17 1.83 -0.07; Zn 66: 2.26 -0.39 -0.37; O 73: -1.65 1.77 0.78; O 107: 1.91 1.30 -1.35; O 86: 1.36 -2.02 -1.40; O 88: 2.31 -0.40 1.65; O 146: -0.50 -0.53 -2.93; O 79: -0.84 2.26 -1.86; O 94: -1.62 -2.51 -0.57; Zn 26: -1.95 0.56 2.35; In 0: 0.65 1.19 -3.04; O 116: -2.87 -0.27 -1.73; Zn 28: 0.17 -3.38 -0.56; In 1: -2.86 1.66 -1.00; O 84: -0.41 0.37 3.45; Zn 67: 2.01 -2.32 1.77; O 113: 1.11 3.32 0.70; O 99: -3.24 -0.68 1.79; Zn 69: 0.87 -1.80 -3.38; In 23: -2.81 -2.61 1.13", "about_this_form": ["This form came from a search for H on metal, which usually isn't the lowest at this charge: in r²SCAN a hydroxyl beside a metal–metal bond is often lower.", "The film doesn't go back once this defect is undone, so its changes include a lasting rearrangement."], "atoms": [{"line": "O 1s of atom 73", "is": "the most changed O within 4 Å", "neighbours_(and_how_many_O_each_metal_has)": "Zn at 1.99 Å (5 O), Zn at 2.00 Å (4 O), Zn at 2.01 Å (4 O), In at 2.15 Å (5 O)", "from_the_defect_Å": 2.54, "in_the_perfect_film": "Zn at 1.94 Å (4 O), Zn at 1.95 Å (4 O), Zn at 2.07 Å (4 O), In at 2.17 Å (5 O)", "moved_from_there_Å": 1.05, "initial-state_shift_in_r²SCAN_eV": -0.4, "of_which_the_change_from_the_perfect_film_eV": -0.47, "shift_with_the_hole_eV": {"r²SCAN": -0.43, "LAK": -0.47, "HSE06": -0.47}}, {"line": "Zn 2p of atom 34", "is": "the nearest metal to an H on metal", "neighbours": "O at 1.92, 1.96 and 2.06 Å; H at 1.63 Å; nearest metal Zn at 2.91 Å", "from_the_defect_Å": 1.63, "in_the_perfect_film": "O at 1.88, 1.89, 2.06 and 2.07 Å; nearest metal Zn at 2.71 Å", "moved_from_there_Å": 0.24, "initial-state_shift_in_r²SCAN_eV": 0.26, "of_which_the_change_from_the_perfect_film_eV": 0.13, "shift_with_the_hole_eV": {"r²SCAN": -0.04, "LAK": -0.11, "HSE06": -0.11}}], "other_atoms_within_4_Å": {"columns": "the atom (and its neighbours), its distance from the defect in Å, its initial-state shift in r²SCAN, and the change in that from the perfect film, in eV", "rows": ["Zn 39 (4 O and 1 H, was 4 O) 1.84 -0.06 0.06", "Zn 66 (4 O, was 5 O) 2.33 0.10 0.32", "O 107 (In2Zn2) 2.68 -0.04 0.06", "O 86 (Zn4) 2.81 -0.08 0.08", "O 88 (In2Zn2) 2.87 -0.07 0.22", "O 146 (InZn3) 3.02 -0.45 -0.07", "O 79 (In2Zn2) 3.05 -0.11 -0.15", "O 94 (InZn3) 3.05 -0.07 -0.08", "Zn 26 (4 O) 3.10 -0.36 -0.27", "In 0 (5 O, was 6 O) 3.33 -0.10 0.04", "O 116 (InZn3) 3.36 -0.06 -0.08", "Zn 28 (4 O) 3.43 -0.08 -0.13", "In 1 (5 O) 3.45 -0.03 -0.22", "O 84 (In2Zn2) 3.49 -0.31 -0.03", "Zn 67 (4 O) 3.54 0.02 0.17", "O 113 (InZn3) 3.57 -0.30 -0.13", "O 99 (InZn2, was InZn3) 3.76 -0.42 -0.41", "Zn 69 (4 O) 3.92 -0.14 -0.09", "In 23 (5 O, was 6 O) 4.00 -0.08 -0.17"]}, "initial-state_shifts_in_r²SCAN_of_the_cell's_84_O": {"mean_change_from_the_perfect_film_of_the_11_within_4_Å_eV": -0.1, "greatest_eV": {"here": 0.74, "at_the_same_sites_in_the_perfect_film": 0.76}, "number_over_+0.8_eV": {"here": 0, "at_the_same_sites_in_the_perfect_film": 0}}, "rough_addition_to_the_shifts_beside_the_defect_if_it_were_alone,_with_no_background_or_free_carriers,_as_a_point_charge_in_the_film's_calculated_static_permittivity_eV": -0.19, "mean_seconds_for_one_hole_on_16_vCPUs,_with_the_last_two_starting_from_r²SCAN's_orbitals": {"the start in PBEsol": 254, "r²SCAN": 487, "LAK": 832, "HSE06": 1885}, "run_times": ["r²SCAN ground state, with core levels and field gradients, in VASP, 2 runs (156 to 157 atoms): 500 to 508 s each on 16 vCPUs (AMD EPYC).", "single points with a core hole in r²SCAN, then LAK, then HSE06, in VASP, 2 runs (157 atoms): 2,519 to 4,402 s each on 16 vCPUs (Intel Xeon).", "LAK ground state, with core levels and field gradients, in VASP (157 atoms): 559 s on 16 vCPUs (AMD EPYC).", "HSE06 ground state, with core levels and field gradients, in VASP (157 atoms): 2,357 s on 16 vCPUs (AMD EPYC)."]}